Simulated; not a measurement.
{"formula": "NaSCN·2H2O", "space_group": "P-1", "property": "Bader charges", "method": {"name": "r²SCAN+rVV10, with Bader's analysis of the density", "program": "our DFT code", "known_error": "In our tests on over 100 crystals, our DFT code's and VASP's mean charges of an element differed by 0.01 e in the median, and by about 0.3 e at most, in perchlorates, where our DFT code's match a calculation with all the electrons."}, "notes": ["Sites are numbered by element in the order of the structure's list, and are given only where an element's atoms differ by 0.05 e or more.", "A Bader charge is not an oxidation state: in a salt it's usually smaller, and in an alloy it also counts how the atoms share the space.", "Our own script averages the atoms' charges, and gives any maximum of the density on a bond between two like atoms of a non-metal or metalloid to those atoms.", "The remaining notes are on the crystal's structure and ground state.", "The gap in r²SCAN+rVV10 is typically 20 to 30% too narrow, by our tests."], "values": {"mean_charges_e": {"Na": 0.89, "C": 0.53, "O": -1.25, "N": -1.43, "H": 0.6, "S": 0.1}, "charges_of_unlike_sites_e": {"S1": 0.08, "S2": 0.13}, "mean_basin_volumes_Å3": {"Na": 8.7, "C": 11.3, "O": 20.3, "N": 21.5, "H": 2.3, "S": 30.4}}, "structure": {"cell": {"a": 6.576, "b": 6.618, "c": 11.693, "alpha": 98.12, "beta": 91.23, "gamma": 103.57}, "sites": [["Na", "2i", 0.0682, 0.1058, 0.1503], ["Na", "2i", 0.2262, 0.4021, 0.4384], ["C", "2i", 0.1057, 0.4788, 0.7142], ["C", "2i", 0.4794, 0.9129, 0.2358], ["O", "2i", 0.0204, 0.0583, 0.3486], ["O", "2i", 0.1784, 0.1752, 0.963], ["O", "2i", 0.3308, 0.3943, 0.2415], ["O", "2i", 0.4869, 0.7198, 0.4984], ["N", "2i", 0.0377, 0.3945, 0.6212], ["N", "2i", 0.4178, 0.0195, 0.6774], ["H", "2i", 0.0409, 0.9266, 0.3687], ["H", "2i", 0.1318, 0.9606, 0.6504], ["H", "2i", 0.172, 0.3056, 0.9346], ["H", "2i", 0.3138, 0.5117, 0.2036], ["H", "2i", 0.3246, 0.1701, 0.9565], ["H", "2i", 0.4521, 0.8185, 0.5609], ["H", "2i", 0.4807, 0.1983, 0.5648], ["H", "2i", 0.4708, 0.3801, 0.2219], ["S", "2i", 0.2001, 0.598, 0.8434], ["S", "2i", 0.3392, 0.8143, 0.1159]], "relaxed_in": "r²SCAN+rVV10", "starting_structure": "a calculated one from the Materials Cloud three-dimensional crystals database, as copied in the data set Massive Atomic Diversity"}, "ground_state": {"method": "r²SCAN+rVV10", "program": "our DFT code", "energy_above_hull_meV_per_atom": 90, "magnetic_order": "none"}, "run_times": {"this_property": ["Our DFT code, r²SCAN+rVV10 single point with Bader charges (40 atoms, 100 k-points): 27 s on 16 vCPUs (AMD EPYC)."]}}